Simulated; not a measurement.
{"step": "W(CH3)Br4* + H* → WBr4* + CH4*", "face": "W(110)", "about": "Part of a network of reactions for the thermal atomic layer deposition of W on itself. The slab was cut from the crystal at rev-vdW-DF2's lattice (a = 3.172 Å), and is 6.7 Å thick, with its lowest 50% of atoms held. In rev-vdW-DF2's tests of this slab with Cl, CO and an adatom, a finer k-mesh than the energies' moved an energy of adsorption by up to 0.04 eV (2.1%), a wider cell (where the site was the same) by 0.010 eV (0.5%), and more held layers by 0.02 eV (0.8%), where the percentages are of those energies' mean size.", "method": "Plane-wave PAW DFT in our DFT code. rev-vdW-DF2 made the structures and vibrations, from starts that learned potentials proposed, and r²SCAN+rVV10, optB88-vdW and RPBE are single points on those structures. optB88-vdW is close kin to rev-vdW-DF2, so their agreement shows little, and RPBE has no dispersion, so it binds large fragments too weakly. A star marks what is adsorbed. Each fragment is alone in its cell on a clean face, where a film that grows is crowded and rough. Energies are electronic, with no zero-point energy unless they say so. The slab is W64, with its lowest 32 atoms held, in a cell of 1.14 nm² by 25 Å, with a dipole correction. Its k-mesh is 3×3 for structures and 3×3 for energies, which are extrapolated from a Gaussian smearing of 0.2 eV. Each energy had a search for lower electronic states. rev-vdW-DF2's also tested for a magnet, and the other methods have spin only where it found one. Wavenumbers are with the slab held still, so by the reduced mass the stretch of a bond to one of its atoms is too low, by up to about half where that atom is much the lighter. Reactants and products are each at their lowest found, and apart, from runs that aren't among those timed here. Atoms count as bonded within 1.22 times the sum of their covalent radii plus 0.1 Å, and hollows of different stacking aren't told apart.", "search": "The learned potential PET-MAD began 36 scans and 80 guesses with the bonds half made, and refined the lowest, which it also tried at 24 other places. Another learned potential climbed from 32 copies of the lowest tops. A second search began from a low pose of W(CH3)Br4* that DFT had relaxed. DFT tried 2 of the lowest paths, and a lower one may exist. Moves between sites and conformers are taken to be faster than the step. One calculator jumped between all these structures, which is the likely cause of any warning on its trajectory's energy.", "known_errors": ["Against 15 barriers of small molecules on Ru, Rh, Ir and NiAl, derived from measurements (three are those of functionals that match molecular beams, one of them RPBE), the mean absolute error was 0.41 eV (46% of the mean size) in rev-vdW-DF2, 0.50 (55%) in r²SCAN+rVV10, 0.35 (39%) in optB88-vdW and 0.16 (18%) in RPBE. On average rev-vdW-DF2 put the 7 from the gas 0.56 eV (77%) too low, the 5 splittings on the surface 0.29 eV (31%) too low and the 3 recombinations 0.28 eV (22%) too high. In rev-vdW-DF2, 29 differences between them of over 0.2 eV (0.87 on average) were 58% off, and 86% had the right sign. So rev-vdW-DF2 missed our pass mark (0.2 eV and 25%, with differences under 50% off and 85% right in sign). RPBE met it. Trends between faces are barely tested. No measured case had a halogen, a precursor or a large ligand, or was on Mo or a silicide.", "In all 26 whole reactions that were checked against tabulated enthalpies (of metal halides, carbonyls and RuO₄), all four methods put the way from the gaseous precursor to the film too far uphill, by a mean 1.6 to 1.9 eV a molecule (47% to 57% of the mean size). Their spread doesn't show this error, and how it's shared among the steps is unknown.", "A random 162 steps were searched again on PET-MAD alone, about three times as hard and from another seed. In rev-vdW-DF2 its top was over 0.1 eV lower (about 14% of a typical barrier) in 24, and that much higher in 11. Only 10 of the lower ones were converged saddles that lead to the products, and those were at most 0.5 eV lower.", "As a test of the program alone, VASP made r²SCAN+rVV10 single points on the same structures for 1099 steps of smaller fragments without spin. Its barriers differed from our DFT code's by a mean 0.004 eV (0.6% of their mean size), and by at most 0.03."], "outcome": "On the lowest proposed path DFT couldn't converge this step's saddle, so the barrier is only an estimate, which may be too high or too low. The top is no stationary point: DFT relaxed it with its reacting coordinates held where PET-MAD's path was highest, and with springs on any other bond within the adsorbate that was about to part. Its distances from the slab were held too, as a first relaxation slid away from that point or was otherwise unsound. ", "reaction_energy_eV": {"rev-vdW-DF2": -0.05, "r²SCAN+rVV10": 0.05, "optB88-vdW": -0.15, "RPBE": -0.28, "range": "0.33 eV, 249% of their mean size (0.20 eV without RPBE)", "signs": "differ"}, "in_rev-vdW-DF2": {"apart": {"W(CH3)Br4*": "W to 4 W; Br to 2 W (×2); Br to 1 W; C to 1 W", "H*": "H to 3 W", "WBr4*": "W to 4 W; Br to 1 W (×2); Br to 3 W (×2)", "CH4*": "no bond to the slab"}, "at_the_top": {"bonds_to_the_slab_Å": {"W1–W(s)": [2.55, 2.55, 2.8, 3.06], "Br2–W(s)": [2.71, 2.72, 2.78], "Br3–W(s)": [2.66, 2.69, 2.86], "Br4–W(s)": [2.62], "C6–W(s)": [2.49, 2.58], "H8–W(s)": [1.99], "H10–W(s)": [1.9]}, "own_bonds_Å": {"W1–Br2": 3.03, "W1–Br3": 3.04, "W1–Br4": 2.59, "W1–Br5": 2.49, "C6–H8": 1.16, "C6–H10": 1.29}, "bader_charge_e": -1.53, "bader_charges_e": {"W1": 0.58, "Br2": -0.47, "Br3": -0.48, "Br4": -0.46, "Br5": -0.51, "C6": -0.3}, "work_function_eV": {"clean": 5.02, "with_it": 4.8}, "d_band_centre_of_the_bonded_atoms_when_clean_eV": 0.0, "largest_move_of_a_slab_atom_Å": 0.1, "wavenumbers_cm-1": "507i 34i 34 42 47 71 74 87 94 101 124 133 150 155 170 172 190 227 262 403 575 844 1013 1197 1287 1498 1659 2293 2886 3019", "structure_Å": "W1 0.00 0.00 1.98; Br2 -3.00 0.38 2.18; Br3 -0.98 -2.87 2.15; Br4 2.13 -1.27 2.72; Br5 -0.22 1.20 4.15; C6 1.65 3.87 2.18; H7 2.07 4.82 2.54; H8 0.52 4.04 2.01; H9 1.57 3.19 3.05; H10 2.44 2.98 1.67; W(s) -1.58 1.28 0.05; W(s) -0.74 -1.38 -0.04; W(s) 1.10 1.24 0.04; W(s) 2.03 -1.30 0.10; W(s) -4.40 1.33 0.05; W(s) -3.51 -1.30 0.02; W(s) -2.57 -3.89 0.00; W(s) 0.25 -3.96 0.02; W(s) 2.93 3.84 0.04; W(s) 0.20 3.92 0.04"}}, "run_times": ["a search for a fragment's poses with the learned potential PET-MAD (73 atoms): 516 s on 16 vCPUs (Intel Xeon).", "a search for a step's saddles with the learned potential PET-MAD, 2 runs (74 atoms): 2,295 to 3,495 s each on 16 vCPUs (AMD EPYC, Intel Xeon).", "rev-vdW-DF2 search for a saddle and its ends in our DFT code, with the learned potential PET-MAD choosing the steps, 4 runs (74 atoms): 3,308 to 7,336 s each on 16 vCPUs (AMD EPYC, Intel Xeon).", "rev-vdW-DF2 relaxation of a slab in our DFT code (64 atoms): 78 s on 16 vCPUs (Intel Xeon).", "rev-vdW-DF2 single point on a slab in our DFT code, with a search for lower electronic states, 3 runs (64 to 74 atoms): 122 to 583 s each on 16 vCPUs (AMD EPYC, Intel Xeon).", "r²SCAN+rVV10 single point on a slab in our DFT code, with a search for lower electronic states, 2 runs (64 to 74 atoms): 151 to 466 s each on 16 vCPUs (AMD EPYC, Intel Xeon).", "optB88-vdW single point on a slab in our DFT code, with a search for lower electronic states, 2 runs (64 to 74 atoms): 45 to 60 s each on 16 vCPUs (AMD EPYC).", "RPBE single point on a slab in our DFT code, with a search for lower electronic states, 2 runs (64 to 74 atoms): 29 to 50 s each on 16 vCPUs (AMD EPYC).", "searches for saddles and their ends with a learned potential, and not DFT (74 atoms): 31 s on one shared H100.", "rev-vdW-DF2 relaxation of a held top in our DFT code, with the learned potential PET-MAD choosing the steps (74 atoms): 190 s on 16 vCPUs (AMD EPYC).", "rev-vdW-DF2 force constants of an adsorbate by finite differences in our DFT code, 2 runs (74 atoms): 713 to 1,018 s each on 16 vCPUs (AMD EPYC, Intel Xeon)."]}